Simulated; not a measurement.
{"formula": "Ta2Si", "space_group": "I4/mcm", "property": "dilute substitutional solute", "of": {"solute": "Ag"}, "method": {"name": "r²SCAN supercell, relaxed in a fixed cell and corrected for its strain", "program": "dft", "known_error": "In pure non-magnetic metals, plain r²SCAN missed 22 measured heats of solution by 0.13 eV on average and up to 0.5, 32 changes of volume by 0.6 Å³ and up to 3.8, with transition metals' the worst, and 18 bindings with a vacancy by 0.07 eV and up to 0.2, and all three heats at saturation were 0.3 to 0.7 eV too high; no compound was checked."}, "notes": ["One atom of Ag took the place of one of Si or Ta in a supercell of 48 atoms that repeats every 10.1 Å, and the atoms were relaxed in the fixed cell. Each of two unlike sites was calculated.", "The values leave out spin–orbit coupling."], "structure": {"cell": {"a": 6.169, "c": 5.048}, "sites": [["Ta", "8h", 0.1636, 0.6636, 0], ["Si", "4a", 0, 0, 0.25]], "relaxed_in": "r²SCAN", "starting_structure": "a calculated one from the Materials Project"}, "values": {"replaces": "Si", "heat_of_solution_from_its_element_eV": 1.69, "chemical_potential_of_the_replaced_atom_for_that_heat_from_its_element_eV": -1.64, "heat_of_solution_at_saturation_eV": 1.69, "change_of_volume_Å3_per_solute_atom": 5.9}, "ground_state": {"method": "r²SCAN", "program": "dft", "energy_above_hull_meV_per_atom": 0, "magnetic_order": "none"}, "notes_on_the_results": {"notes": ["Its heat of solution on Si is 1.69 eV, counted from fcc Ag (space group Fm-3m). That is for the growth of the host that favours the solute most, with a chemical potential, counted from the element at 0 K, of −1.64 eV for Si, in equilibrium with solid Ta₃Si from the Materials Project. The heat would be 2.29 eV on Ta, in the growth that favours each. So those differences needn't be site preferences. The Ag prefers the site of Si to that of Ta by 0.65 eV where the host is grown poorest in Si, and the site of Si to that of Ta by 0.50 eV where it is poorest in Ta. None of the compounds of Ag that were calculated would form first in that growth, so the heat at saturation is the same. The higher the heat at saturation, the less dissolves.", "With the Ag on Si, relaxing moves the nearest atoms: 2 Si by 0.02 Å inwards; 8 Ta by 0.07 Å outwards. The Ag stays on the site, and as nearest neighbours has 2 Si at 2.50 Å and 8 Ta at 2.70 Å. By the cell's stress and the host's bulk modulus, each atom of Ag would swell the crystal by 5.9 Å³, or 37% of a mean atom's volume. For the fixed cell's strain, 0.02 eV has been taken off its energy there. The Ag has next to no moment.", "On Ta the Ag would change the volume by +0.2 Å³, and has 4 Si at 2.66 Å and 7 Ta at 2.77 to 3.18 Å.", "No site between the atoms was calculated. Each cell was relaxed again after the Ag had been pushed 0.3 Å off its place, so that no symmetry could hold it. That gained no more than 0.02 eV. A lower form may still have been missed. Zero-point motion and the entropy of vibrations are left out.", "The remaining notes are on the crystal's structure and ground state.", "Spin–orbit coupling takes the ground state's density of states at the Fermi level from 0.47 to 0.37 per eV per atom."]}, "run_times": {"this_property": ["Choice of a supercell: 4 s on 16 vCPUs (AMD EPYC).", "r²SCAN single point, 3 runs (6 atoms, 1,536 k-points): 10 to 14 s each on 4 vCPUs (AMD EPYC), summing to 37 s.", "r²SCAN single point, 4 runs (48 atoms): from 29 s (3×3×3 k-mesh, spin-polarised) to 72 s (192 k-points) on 16 vCPUs (AMD EPYC), summing to 3.2 min.", "r²SCAN relaxation in a fixed cell, 6 runs (48 atoms, 3×3×3 k-mesh): from 19 s (4 steps) to 52 s (6 steps) on 16 vCPUs (AMD EPYC), summing to 3.5 min.", "Together these used 1.8 vCPU-hours.", "Its runs, timed or not, include those on the perfect crystal, but not any shared ones behind its elements' energies and its competing phases."]}}